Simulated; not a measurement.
{"subject": "A step of wet etching: the Si–Si bond of SiH(SiH₃)₂–SiH₃, attacked in water by water, helped by H₃PO₄, with 3 further water molecules", "context": "The cluster is a free molecule that stands for one site of silicon, with no lattice to hold it. The etchant is met in hot phosphoric acid. Clusters and etchants are crossed systematically, so this needn't be a workable etch, and one step's rate isn't a film's etch rate.", "cluster_smiles": "[SiH3][SiH:1]([SiH3])[SiH3:2]", "etchant_smiles": "[OH2:3].OP(O)(O)=O", "numbered_atoms": "1 is the centre, 2 leaves it, and 3 or an atom like it attacks. Protons on N, O, S and halogens are free to move, so the names are of the starting forms.", "total_charge": 0, "method": {"search": "A learned potential (OrbMol-v2), with a correction for the solvent that we fitted to DFT, searched at random for the complexes, intermediates and saddles, with protons passing directly or by way of the other molecules. It kept only paths on which the named etchant breaks the named bond, though a water may bind the centre too, and which leave the cluster's other bonds whole. So an attack by another of the molecules, on another bond or on a capping group may be faster. Most of that search ran on a quicker network that we taught to copy the potential, which then refined the lowest. All structures are closed shells, so no path by way of radicals, or of the solid's own electrons and holes, was searched.", "structures_and_vibrations": "B3LYP-D4 in PySCF, in a C-PCM continuum of water with SMD's radii (but at least 2 Å for metals), then converged the lowest candidates, followed each saddle downhill to both its ends by relaxations in short steps, and gave the vibrations, by differences of its forces. Its basis is def2-SVP on H to F, and def2-TZVP on heavier atoms without the main groups' f functions, with diffuse functions on N, chalcogens and halogens. Every structure, vibration and energy here is from DFT or beyond. ", "energies": "Final energies are single points by PySCF, in the def2-TZVPD basis with density fitting, in SMD's continuum of water at 25 °C, with SMD18's radii for Br and I and at least 2 Å for each metal. Elements past Kr have def2's scalar-relativistic core potentials, and there is no other relativity, no spin–orbit coupling and no counterpoise correction. The second continuum is C-PCM, with 1.2 times the van der Waals radii (1.32 Å for H, and at least 2.4 Å for metals) and no surface tensions. The values in a vacuum are on the same structures. There most ions with two or more negative charges don't bind their last electrons, which only the basis holds in. CCSD(T) is a composite estimate of its basis limit in a vacuum, with ωB97M-V's solvation energy added: Hartree–Fock in quadruple zeta, MP2's correlation extrapolated from triple and quadruple zeta (both by PySCF), and Psi4's DLPNO-CCSD(T) less its local MP2 in triple zeta, with its normal cut-offs, but for a tight one on pairs and looser ones on triples. The bases are jun-cc-pV(n+d)Z for H, B to F and Al to Cl, cc-pwCVnZ for the d block, and aug-cc-pwCVnZ less its highest diffuse shell for the heavier p block, with core potentials from Cu on. The d block's outer cores and the heavier p block's d shells are correlated, and other cores are frozen. On 14 small reactions of ours, the local approximation was 0.014 eV (0.6% of their mean size) from canonical CCSD(T) on average, and at most 0.04 eV (3%), and bound every complex a little too weakly. ωB97M-V was repeated in def2-QZVPPD, as a check of the basis. Psi4 repeated ωB97M-V as a second code, with PCMSolver's IEF-PCM on the same spheres, in the median of five tilings. It began from PySCF's orbitals in a small basis, and took from PySCF SMD's surface tensions and any core potentials' integrals.", "charges_and_bond_orders": "Charges, Wiberg's bond orders (both in intrinsic atomic orbitals) and frontier levels are ωB97M-V's in SMD. Atoms are numbered by their lines in that point's own structure, and angles are in degrees.", "free_energies": "A free energy adds to each method's energy the zero-point and thermal terms of a rigid rotor and harmonic oscillator, with Grimme's free-rotor entropy for soft modes, at 1 mol/L. Each state is the lowest arrangement that was found for it, with no symmetry number or entropy of conformers, so values are for one bond. Changes of conformer and of hydrogen bonds, the moves of protons away from an intermediate's centre or within the reactants' and products' complexes, and a metal's uptake of water are all taken to be fast.", "barriers_and_rates": "The barrier is the largest rise in free energy along the path, from the separate reactants, their complex, or any intermediate that is reached before that rise's top. B3LYP-D4, with estimated thermal terms, judges which minima off the path are so reached. But where such a minimum seemed deep enough to raise the barrier, and its way in lay within about 30 kJ/mol of that top, ωB97M-V at 25 °C settles it for all methods. Every method's barrier is along the path that is lowest by ωB97M-V, which needn't be its own lowest. Rates are Eyring's, with no tunnelling or recrossing. The continuum is that of pure water at 25 °C at every temperature, which is a rough stand-in for a hot or concentrated bath, and its own entropy is counted in the energy. Bringing molecules together costs a gas's entropy here, so a barrier from the separate reactants probably grows too fast with temperature, by roughly 15 kJ/mol in 100 K, and these rates give no reliable activation energy."}, "known_errors": "These calculations missed their check against measurements, in every method. On 31 measured rates of molecules in water, ωB97M-V's barriers are 13 kJ/mol (17%) off on average, which is over a hundredfold in rate. It orders 49 of 53 clearly different pairs of molecules' rates rightly, but its differences are about as far off as the measured ones are large. Against 19 etch rates of Si, Ge and their compounds, each taken as one site's barrier, it's 27 kJ/mol (30%) off, and orders only 16 of 21 clear pairs rightly, so it doesn't predict selectivities. Its 22 activation energies are 30 kJ/mol (51%) too low on average. No molecule tested an oxidation, fluoride's attack on Si, or any bond of Si or Ge but Si–O, and nothing tested HfO₂, ZrO₂, a low-k film or any III–V compound but AlN. For Si–Si and Si–H bonds, ωB97M-V's barriers are 4 kJ/mol (5%) off on average against five etch rates of silicon, in baths with no oxidant. Water's own path also runs in such a bath, so a barrier above water's doesn't mean that this etchant slows the step. In our own tests, three new searches in place of the one, with an earlier and less thorough way of following them up, moved 102 barriers by 4 kJ/mol (6%) on average, 13 of them by over 10, and by at most 26. Converging and vibrating the structures again in a triple-zeta basis on every atom moved 21 smaller cases' barriers by 1.2 kJ/mol (1.4%) on average, and by at most 4. The forces leave out the grid's response. Adding it, on a finer grid, moved 34 structures' free energies by 0.3 kJ/mol on average (0.4% of a typical barrier), and by at most 3.", "separate_reactants": {"about": "The zero of every level is the cluster alone at 1 mol/L, and the etchant together with its waters at 1 mol/L, each in the continuum.", "cluster": {"centre": "Si2", "centre's_charge": -0.0, "centre's_neighbours": [{"atoms": "Si2–Si4", "group": "SiH₃, which leaves", "length_ang": 2.346, "bond_order": 1.0, "charge": 0.41}, {"atoms": "Si2–Si1", "group": "SiH₃", "length_ang": 2.346, "bond_order": 1.0, "charge": 0.41, "angle_from_the_leaving_atom": 110}, {"atoms": "Si2–Si3", "group": "SiH₃", "length_ang": 2.346, "bond_order": 1.0, "charge": 0.41, "angle_from_the_leaving_atom": 110}, {"atoms": "Si2–H8", "group": "H", "length_ang": 1.491, "bond_order": 0.96, "charge": -0.09, "angle_from_the_leaving_atom": 109}], "highest_filled_eV": -9.767, "lowest_empty_eV": 1.078}, "etchant_with_its_waters": {"molecules": "H₃PO₄ + 4 H₂O", "highest_filled_eV": -11.133}}, "mechanism": "associative: the centre takes a new group, and the bond breaks afterwards", "lowest_path_found": [{"point": "the reactants' complex", "molecules": "H₃PO₄ + Si₄H₁₀ + 4 H₂O", "free_energy_at_25_C_kJ_per_mol": {"ωB97M-V": 26.3, "PBE0-D3(BJ)": 26.5, "r²SCAN-D4": 28.8, "LC-ωPBE-D3(BJ)": 24.3, "ωB97M-V in C-PCM": 35.5}, "energy_without_thermal_terms_by_ωB97M-V_kJ_per_mol": -29.9, "centre": "Si2", "centre's_charge": -0.0, "centre's_neighbours": [{"atoms": "Si2–Si4", "group": "SiH₃, which leaves", "length_ang": 2.347, "bond_order": 1.0, "charge": 0.41}, {"atoms": "Si2–Si1", "group": "SiH₃", "length_ang": 2.349, "bond_order": 1.0, "charge": 0.42, "angle_from_the_leaving_atom": 110}, {"atoms": "Si2–Si3", "group": "SiH₃", "length_ang": 2.348, "bond_order": 1.0, "charge": 0.41, "angle_from_the_leaving_atom": 109}, {"atoms": "Si2–H17", "group": "H", "length_ang": 1.494, "bond_order": 0.96, "charge": -0.1, "angle_from_the_leaving_atom": 107}]}, {"point": "saddle 1", "what": "Between the two ends of its descents, Si2–O13 forms, H25 moves from O12 to O5 and H32 moves from O13 to O12.", "unstable_mode_per_cm": "603i", "that_mode_mostly_changes": ["O12–H25", "O5–H25"], "free_energy_at_25_C_kJ_per_mol": {"ωB97M-V": 141.2, "PBE0-D3(BJ)": 132.0, "r²SCAN-D4": 129.2, "LC-ωPBE-D3(BJ)": 143.7, "ωB97M-V in C-PCM": 146.4}, "energy_without_thermal_terms_by_ωB97M-V_kJ_per_mol": 86.0, "note": "By ωB97M-V, with the thermal terms, it lies under a neighbouring minimum, and so is no barrier from that side.", "centre": "Si2", "centre's_charge": 0.33, "centre's_neighbours": [{"atoms": "Si2–Si4", "group": "SiH₃, which leaves", "length_ang": 2.519, "bond_order": 0.74, "charge": 0.17}, {"atoms": "Si2–Si1", "group": "SiH₃", "length_ang": 2.341, "bond_order": 0.97, "charge": 0.35, "angle_from_the_leaving_atom": 88}, {"atoms": "Si2–Si3", "group": "SiH₃", "length_ang": 2.34, "bond_order": 0.97, "charge": 0.36, "angle_from_the_leaving_atom": 90}, {"atoms": "Si2–O13", "group": "OH", "length_ang": 1.938, "bond_order": 0.33, "charge": -0.85, "hydrogen_bonds_accepted": 2, "angle_from_the_leaving_atom": 171}, {"atoms": "Si2–H17", "group": "H", "length_ang": 1.488, "bond_order": 0.89, "charge": -0.15, "angle_from_the_leaving_atom": 86}], "other_changing_bonds": [{"atoms": "O5–H25", "length_ang": 1.209, "bond_order": 0.42}, {"atoms": "O12–H25", "length_ang": 1.212, "bond_order": 0.42}, {"atoms": "O12–H32", "length_ang": 1.038, "bond_order": 0.64}, {"atoms": "O13–H32", "length_ang": 1.513, "bond_order": 0.21}]}, {"point": "intermediate 1", "what": "an adduct", "molecules": "Si₄H₁₁O⁻ + H₃PO₄ + H₃O⁺ + 2 H₂O", "free_energy_at_25_C_kJ_per_mol": {"ωB97M-V": 147.1, "PBE0-D3(BJ)": 139.9, "r²SCAN-D4": 136.5, "LC-ωPBE-D3(BJ)": 153.0, "ωB97M-V in C-PCM": 156.8}, "energy_without_thermal_terms_by_ωB97M-V_kJ_per_mol": 84.4, "centre": "Si2", "centre's_charge": 0.34, "centre's_neighbours": [{"atoms": "Si2–Si4", "group": "SiH₃, which leaves", "length_ang": 2.515, "bond_order": 0.75, "charge": 0.15}, {"atoms": "Si2–Si1", "group": "SiH₃", "length_ang": 2.343, "bond_order": 0.97, "charge": 0.35, "angle_from_the_leaving_atom": 89}, {"atoms": "Si2–Si3", "group": "SiH₃", "length_ang": 2.343, "bond_order": 0.97, "charge": 0.34, "angle_from_the_leaving_atom": 89}, {"atoms": "Si2–O13", "group": "OH", "length_ang": 1.932, "bond_order": 0.33, "charge": -0.85, "hydrogen_bonds_accepted": 2, "angle_from_the_leaving_atom": 173}, {"atoms": "Si2–H17", "group": "H", "length_ang": 1.491, "bond_order": 0.89, "charge": -0.15, "angle_from_the_leaving_atom": 87}]}, {"point": "saddle 2", "what": "Between the two ends of its descents, Si2–Si4 breaks and H27 moves from O8 to Si4.", "unstable_mode_per_cm": "218i", "that_mode_mostly_changes": ["Si4–H27", "O8–H27"], "free_energy_at_25_C_kJ_per_mol": {"ωB97M-V": 161.7, "PBE0-D3(BJ)": 161.4, "r²SCAN-D4": 158.9, "LC-ωPBE-D3(BJ)": 171.1, "ωB97M-V in C-PCM": 171.3}, "energy_without_thermal_terms_by_ωB97M-V_kJ_per_mol": 107.2, "centre": "Si2", "centre's_charge": 0.6, "centre's_neighbours": [{"atoms": "Si2–Si4", "group": "SiH₃, which leaves", "length_ang": 3.449, "bond_order": 0.11, "charge": -0.16}, {"atoms": "Si2–Si1", "group": "SiH₃", "length_ang": 2.354, "bond_order": 0.97, "charge": 0.36, "angle_from_the_leaving_atom": 77}, {"atoms": "Si2–Si3", "group": "SiH₃", "length_ang": 2.357, "bond_order": 0.96, "charge": 0.37, "angle_from_the_leaving_atom": 77}, {"atoms": "Si2–O13", "group": "OH", "length_ang": 1.722, "bond_order": 0.65, "charge": -0.85, "hydrogen_bonds_accepted": 2, "angle_from_the_leaving_atom": 172}, {"atoms": "Si2–H17", "group": "H", "length_ang": 1.47, "bond_order": 0.93, "charge": -0.13, "angle_from_the_leaving_atom": 72}], "other_changing_bonds": [{"atoms": "Si4–H27", "length_ang": 2.072, "bond_order": 0.29}, {"atoms": "O8–H27", "length_ang": 1.084, "bond_order": 0.57}]}, {"point": "the products' complex", "molecules": "H₃PO₄ + Si₃H₈O + SiH₄ + 3 H₂O", "free_energy_at_25_C_kJ_per_mol": {"ωB97M-V": -25.6, "PBE0-D3(BJ)": -7.2, "r²SCAN-D4": -17.6, "LC-ωPBE-D3(BJ)": -15.7, "ωB97M-V in C-PCM": -18.6}, "energy_without_thermal_terms_by_ωB97M-V_kJ_per_mol": -76.1, "centre": "Si2", "centre's_charge": 0.69, "centre's_neighbours": [{"atoms": "Si2–Si4", "group": "SiH₄, which leaves", "length_ang": 5.174, "bond_order": 0, "charge": 0.58}, {"atoms": "Si2–Si1", "group": "SiH₃", "length_ang": 2.357, "bond_order": 0.96, "charge": 0.34}, {"atoms": "Si2–Si3", "group": "SiH₃", "length_ang": 2.355, "bond_order": 0.96, "charge": 0.35}, {"atoms": "Si2–O13", "group": "OH", "length_ang": 1.672, "bond_order": 0.74, "charge": -0.9, "hydrogen_bonds_accepted": 1}, {"atoms": "Si2–H17", "group": "H", "length_ang": 1.487, "bond_order": 0.93, "charge": -0.14}]}], "barrier": {"at_25_C_kJ_per_mol": {"ωB97M-V": 161.7, "PBE0-D3(BJ)": 161.4, "r²SCAN-D4": 158.9, "LC-ωPBE-D3(BJ)": 171.1, "ωB97M-V in C-PCM": 171.3}, "range_over_the_methods_kJ_per_mol": 12.4, "that_range_as_percent_of_ωB97M-V's_barrier": 8, "by_ωB97M-V_it_runs": "from the separate reactants to saddle 2", "its_parts_by_ωB97M-V_kJ_per_mol": {"energy_in_a_vacuum": 146.5, "the_continuum": -39.3, "zero_point_energy": -3.0, "thermal_enthalpy": -2.0, "minus_T_times_entropy": 59.5}, "the_same_rise_by_the_structures'_B3LYP-D4_kJ_per_mol": 170.5, "the_same_rise_in_repeats_kJ_per_mol": {"ωB97M-V/def2-QZVPPD": 163.2, "ωB97M-V by Psi4": 162.0}}, "rates": [{"celsius": 25, "barrier_by_ωB97M-V_kJ_per_mol": 161.7, "log10_of_the_rate_per_second_with_1_mol_per_L_of_etchant": {"ωB97M-V": -15.5, "PBE0-D3(BJ)": -15.5, "r²SCAN-D4": -15.0, "LC-ωPBE-D3(BJ)": -17.2, "ωB97M-V in C-PCM": -17.2}, "log10_of_the_dilute_rate_constant_from_the_separate_reactants_by_ωB97M-V_L_per_mol_s": -15.5}, {"celsius": 80, "barrier_by_ωB97M-V_kJ_per_mol": 172.8, "log10_of_the_rate_per_second_with_1_mol_per_L_of_etchant": {"ωB97M-V": -12.7, "PBE0-D3(BJ)": -12.7, "r²SCAN-D4": -12.3, "LC-ωPBE-D3(BJ)": -14.1, "ωB97M-V in C-PCM": -14.1}}, {"celsius": 160, "barrier_by_ωB97M-V_kJ_per_mol": 189.0, "log10_of_the_rate_per_second_with_1_mol_per_L_of_etchant": {"ωB97M-V": -9.8, "PBE0-D3(BJ)": -9.8, "r²SCAN-D4": -9.5, "LC-ωPBE-D3(BJ)": -11.0, "ωB97M-V in C-PCM": -11.0}}], "net_reaction": {"about": "That bond's reaction with the neutral reagent, between separate molecules in the continuum with no explicit water, each at 1 mol/L but for water, which is pure. Against eight measured equilibria, ωB97M-V's net reactions are 28 kJ/mol (109%) too favourable for the four in which HF replaces a borate's OH, and 6 (47%) off on average for the rest.", "smiles": "O + [SiH3][SiH]([SiH3])[SiH3] >> O[SiH]([SiH3])[SiH3] + [SiH4]", "free_energy_at_25_C_kJ_per_mol": {"ωB97M-V": -60.4, "PBE0-D3(BJ)": -39.5, "r²SCAN-D4": -52.9, "LC-ωPBE-D3(BJ)": -45.9, "CCSD(T)": -53.1, "ωB97M-V in C-PCM": -64.4}, "energy_without_thermal_terms_by_ωB97M-V_kJ_per_mol": -42.9}, "other_saddles_or_held_points": {"about": "These are the structures' own B3LYP-D4 energies, with no thermal terms, above the reactants' complex. None is on the paths above.", "list": [{"between": ["the products' complex", "an intermediate with the bond broken and a new group on the centre"], "is_a_saddle": true, "energy_kJ_per_mol": 130.9, "changing_bonds_ang": ["Si–H 1.96", "O–H 1.03", "O–H 1.53", "O–H 1.13"]}, {"between": ["the reactants' complex", "the products' complex"], "is_a_saddle": true, "energy_kJ_per_mol": 139.4, "changing_bonds_ang": ["Si–Si 3.17", "Si–H 2.53"]}, {"between": ["the reactants' complex", "an intermediate with the bond broken and a new group on the centre"], "is_a_saddle": false, "energy_kJ_per_mol": 153.7, "changing_bonds_ang": ["Si–Si 4.22"]}, {"between": ["intermediate 1", "an intermediate with the bond broken and a new group on the centre"], "is_a_saddle": false, "energy_kJ_per_mol": 162.5, "changing_bonds_ang": ["Si–Si 4.22"]}, {"between": ["intermediate 1", "a side reaction's product"], "is_a_saddle": true, "energy_kJ_per_mol": 187.7, "changing_bonds_ang": ["Si–Si 3.09", "Si–H 1.72", "O–H 1.58", "H–H 0.85"]}]}, "starts_in_the_search": 8207, "series": ["Si–SiH₃, with H or SiH₃ on the centre, in which what changes is the number of SiH₃ groups on the centre", "SiH–SiH₃, with SiH₃ or GeH₃ on the centre, in which what changes is the number of GeH₃ groups on the centre", "MH with three M′H₃ groups, one of which leaves, in which what changes is the elements M and M′", "SiH–SiH₃, with SiH₃ or OSiH₃ on the centre, in which what changes is the number of OSiH₃ groups on the centre", "SiH(SiH₃)₂–SiH₃ with each etchant"], "structures_ang": {"the separate cluster": ["Si -0.854 -2.035 -0.219", "Si -0.554 0.232 0.304", "Si -0.176 1.452 -1.663", "Si 1.281 0.477 1.745", "H 0.366 -2.557 -0.890", "H -1.093 -2.835 1.012", "H -2.010 -2.222 -1.136", "H -1.780 0.748 0.977", "H 1.048 0.942 -2.337", "H 0.017 2.896 -1.365", "H -1.322 1.314 -2.602", "H 1.491 1.907 2.096", "H 1.077 -0.292 3.001", "H 2.510 -0.028 1.078"], "the reactants' complex": ["Si -0.481 -0.894 -2.452", "Si -2.446 -0.722 -1.177", "Si -2.298 -1.465 1.046", "Si -3.235 1.488 -1.208", "O 3.145 1.633 -1.271", "O 0.275 1.942 1.083", "P 1.129 0.682 1.465", "O 0.927 0.321 2.891", "O 2.649 0.995 1.197", "O 0.685 -0.408 0.428", "O 1.690 -2.741 0.862", "O 0.703 2.947 -1.326", "O 1.381 -2.310 3.521", "H -0.877 -1.120 -3.871", "H 0.322 0.352 -2.411", "H 0.363 -2.041 -2.033", "H -3.479 -1.563 -1.853", "H -1.354 -2.601 1.197", "H -1.905 -0.371 1.965", "H -3.648 -1.938 1.464", "H -3.380 1.983 -2.604", "H -4.562 1.583 -0.541", "H -2.291 2.385 -0.493", "H 3.123 0.866 -1.865", "H 2.313 2.126 -1.455", "H 0.411 2.323 0.162", "H 2.887 1.204 0.230", "H 2.188 -2.369 4.053", "H 1.089 -1.339 0.552", "H 1.083 -3.437 0.564", "H 0.062 2.649 -1.992", "H 0.684 3.917 -1.361", "H 1.617 -2.733 1.853", "H 1.231 -1.343 3.382"], "saddle 1": ["Si 1.360 -0.368 2.384", "Si -0.484 -0.902 1.044", "Si -2.235 -2.051 2.087", "Si 0.638 -3.096 0.523", "O -1.261 2.346 -2.143", "O 2.832 1.133 -3.409", "P 1.846 0.437 -2.386", "O 2.446 -1.020 -2.282", "O 0.468 0.510 -2.928", "O 2.059 1.069 -0.981", "O 0.296 2.602 0.043", "O -2.910 1.225 -0.776", "O -1.316 0.845 1.165", "H 1.345 -1.252 3.585", "H 2.646 -0.632 1.679", "H 1.420 1.038 2.882", "H -0.498 -0.665 -0.424", "H -3.028 -2.812 1.078", "H -3.209 -1.206 2.841", "H -1.687 -3.052 3.047", "H -0.217 -4.136 -0.149", "H 1.729 -2.883 -0.503", "H 1.360 -3.879 1.585", "H -0.700 2.739 -1.427", "H -2.129 1.792 -1.509", "H 3.765 1.186 -3.134", "H 2.071 -1.599 -1.583", "H -0.663 1.635 -2.522", "H -0.312 2.001 0.579", "H 0.628 3.290 0.640", "H -3.635 1.829 -0.546", "H -2.352 1.067 0.085", "H -1.631 1.093 2.049", "H 1.357 1.717 -0.594"], "intermediate 1": ["Si 1.058 -0.497 3.370", "Si 0.020 -1.148 1.373", "Si -2.016 -2.295 1.535", "Si 1.235 -3.347 1.483", "O -1.120 3.150 -1.652", "O 1.867 0.223 -4.165", "P 0.971 0.955 -3.098", "O -0.099 -0.151 -2.823", "O 0.389 2.255 -3.548", "O 1.895 1.114 -1.838", "O 0.672 2.454 0.064", "O -1.980 0.752 -1.239", "O -0.804 0.572 1.064", "H 0.883 -1.551 4.410", "H 2.528 -0.343 3.164", "H 0.580 0.786 3.965", "H 0.678 -0.929 0.052", "H -2.011 -3.189 2.728", "H -2.217 -3.174 0.346", "H -3.238 -1.442 1.638", "H 1.029 -4.263 2.659", "H 0.944 -4.237 0.303", "H 2.733 -3.200 1.424", "H -0.426 3.080 -0.905", "H -1.663 2.296 -1.519", "H 2.617 0.741 -4.508", "H -0.873 0.140 -2.233", "H -0.572 2.940 -2.488", "H 0.141 1.746 0.567", "H 1.146 2.993 0.716", "H -1.614 0.632 -0.296", "H -2.882 0.398 -1.258", "H -1.370 0.879 1.790", "H 1.499 1.658 -1.080"], "saddle 2": ["Si 1.547 -0.395 2.229", "Si -0.509 -0.435 1.084", "Si -1.991 -2.079 1.894", "Si 0.989 -3.373 0.075", "O -1.280 2.252 -2.201", "O 2.900 0.787 -3.111", "P 1.784 0.369 -2.060", "O 2.195 -1.054 -1.606", "O 0.462 0.491 -2.741", "O 1.955 1.304 -0.813", "O 0.072 2.995 -0.099", "O -3.114 1.226 -0.752", "O -1.289 1.079 1.341", "H 1.570 -1.475 3.251", "H 2.753 -0.520 1.379", "H 1.636 0.903 2.963", "H -0.436 -0.415 -0.385", "H -2.883 -2.595 0.822", "H -2.848 -1.429 2.927", "H -1.294 -3.221 2.535", "H -0.380 -4.003 -0.074", "H 1.799 -4.366 -0.741", "H 1.346 -3.854 1.464", "H -0.793 2.751 -1.475", "H -2.072 1.817 -1.702", "H 3.819 0.713 -2.799", "H 1.632 -1.667 -0.912", "H -0.613 1.508 -2.463", "H -0.432 2.474 0.573", "H 0.288 3.854 0.295", "H -3.887 1.802 -0.639", "H -2.634 1.246 0.108", "H -1.559 1.300 2.247", "H 1.268 2.011 -0.613"], "the products' complex": ["Si 2.976 1.331 -0.696", "Si 2.376 -0.339 0.856", "Si 2.510 -2.453 -0.172", "Si -2.321 -2.309 1.765", "O 0.506 -0.667 -3.762", "O -1.557 0.519 -2.743", "P -1.468 0.705 -1.197", "O -0.862 -0.448 -0.471", "O -2.961 0.990 -0.804", "O -0.655 2.043 -0.988", "O -3.039 1.840 1.655", "O -0.304 2.385 1.607", "O 0.845 -0.082 1.477", "H 2.274 1.136 -1.992", "H 2.653 2.691 -0.186", "H 4.441 1.260 -0.953", "H 3.303 -0.276 2.016", "H 3.910 -2.715 -0.605", "H 1.638 -2.497 -1.376", "H 2.088 -3.541 0.751", "H -3.215 -2.234 0.586", "H -2.941 -3.210 2.773", "H -2.157 -0.967 2.371", "H -3.203 1.107 2.270", "H 1.280 -0.092 -3.642", "H -0.748 0.054 -3.155", "H 0.127 -0.246 0.798", "H 0.708 -1.457 -3.233", "H -2.091 2.077 1.788", "H -3.066 1.297 0.162", "H 0.197 3.126 1.980", "H 0.228 1.568 1.768", "H -1.003 -2.865 1.381", "H -0.469 2.269 -0.025"]}, "run_times": ["search by a learned potential (OrbMol-v2) plus a model of solvation (34 atoms): 656 s on 32 vCPUs (AMD EPYC).", "convergence of saddles, with the descents to their ends, by B3LYP-D4 in C-PCM water, in PySCF, 11 runs (34 atoms): 500 to 4,969 s each on 16 vCPUs (AMD EPYC, Intel Xeon).", "relaxation of the lowest candidates by B3LYP-D4 in C-PCM water, in PySCF, 3 runs (34 atoms): 753 to 1,192 s each on 16 vCPUs (AMD EPYC).", "vibrations by B3LYP-D4 in C-PCM water, in PySCF, 5 runs (34 atoms): 1,199 to 1,912 s each on 32 vCPUs (AMD EPYC, Intel Xeon).", "def2-TZVPD single points in PySCF, in four functionals in SMD water, and in ωB97M-V also in C-PCM and a vacuum, 8 runs (34 atoms): 903 to 1,394 s each on 8 vCPUs (AMD EPYC, Intel Xeon).", "search by a learned potential (OrbMol-v2) plus a model of solvation, 3 runs (12 to 20 atoms): 17 to 636 s each on 16 vCPUs (AMD EPYC, Intel Xeon).", "relaxation of the lowest candidates by B3LYP-D4 in C-PCM water, in PySCF, 4 runs (3 to 14 atoms): 15 to 125 s each on 4 vCPUs (AMD EPYC).", "vibrations by B3LYP-D4 in C-PCM water, in PySCF, 2 runs (14 to 20 atoms): 98 to 343 s each on 16 vCPUs (AMD EPYC).", "relaxation of the lowest candidates by B3LYP-D4 in C-PCM water, in PySCF (20 atoms): 182 s on 8 vCPUs (AMD EPYC).", "search by a learned potential (OrbMol-v2) plus a model of solvation, 2 runs (3 to 5 atoms): 10 to 16 s each on 4 vCPUs (AMD EPYC).", "vibrations by B3LYP-D4 in C-PCM water, in PySCF, 3 runs (3 to 12 atoms): 7 to 205 s each on 4 vCPUs (AMD EPYC).", "ωB97M-V/def2-QZVPPD single point in SMD water, in PySCF, 5 runs (34 atoms): 355 to 548 s each on 32 vCPUs (AMD EPYC, Intel Xeon).", "def2-TZVPD single points in PySCF, in four functionals in SMD water, and in ωB97M-V also in C-PCM and a vacuum, 5 runs (3 to 20 atoms): 18 to 464 s each on 4 vCPUs (AMD EPYC, Intel Xeon).", "ωB97M-V/def2-QZVPPD single point in SMD water, in PySCF (14 atoms): 94 s on 4 vCPUs (AMD EPYC).", "ωB97M-V/def2-QZVPPD single point in SMD water, in PySCF (20 atoms): 187 s on 8 vCPUs (AMD EPYC)."]}